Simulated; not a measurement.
{"formula": "Mg2Cu", "space_group": "Fddd", "property": "relaxed structure and ground state", "method": {"name": "vdW-DF2", "program": "VASP 6.6.1", "in_general": "The crystal is relaxed with density functional theory in VASP, a plane-wave PAW code, using vdW-DF2, a nonlocal van der Waals functional, with spin. DFT starts from a learned potential's guess (PET-MAD or PET-OMat) where that lies near the starting structure, and from the starting structure too where the guess goes far. A few collinear magnetic orders are tried wherever a moment survives, and the relaxation keeps the starting symmetry unless such an order lowers it. All this is at 0 K, for perfectly ordered crystals, without zero-point energy, spin–orbit coupling or a Hubbard U. VASP gives the energies, forces and stresses, and our own optimiser moves the atoms and the cell, with the stress corrected for the finite cutoff."}, "values": {"volume_Å3_per_atom": 18.93, "density_g_per_cm3": 3.28, "formation_energy_eV_per_atom": -0.167, "band_gap_eV": 0.0, "magnetic_order": "none"}, "structure": {"origin_choice": 2, "cell": {"a": 5.338, "b": 9.206, "c": 18.495}, "sites": [["Mg", "16f", 0.125, 0.2912, 0.125], ["Mg", "16g", 0.125, 0.125, 0.5418], ["Cu", "16g", 0.125, 0.125, 0.2514]], "relaxed_in": "vdW-DF2", "starting_structure": "a measured one from the Crystallography Open Database", "before_relaxation": {"space_group": "Fddd", "origin_choice": 2, "cell": {"a": 5.284, "b": 9.07, "c": 18.25}, "sites": [["Mg", "16f", 0.125, 0.286, 0.125], ["Mg", "16g", 0.125, 0.125, 0.536], ["Cu", "16g", 0.125, 0.125, 0.253]]}}, "measured": ["Measured at an unlisted temperature: a = 5.284 Å, b = 9.070 Å and c = 18.250 Å (Zeitschrift für Metallkunde 42, 321, 1951; COD 1525235). The relaxed volume is 3.9% larger. In the measured cell, the relaxed fractional coordinates put every atom within 0.11 Å of its measured place."], "notes_on_the_results": {"notes": ["Relaxed Mg₂Cu: space group Fddd, 12 atoms in the primitive cell, 18.93 Å³ per atom, 3.28 g/cm³", "Neighbours: Mg1 has 4 Cu (2 at 2.76 and 2 at 2.79 Å) and 11 Mg at 3.06 to 3.45 Å. Mg2 has 4 Cu (2 at 2.76 and 2 at 2.79 Å) and 11 Mg (3 at 3.08, 6 at 3.44 and 2 at 3.45 Å). Cu has 2 Cu at 2.66 Å and 8 Mg (4 at 2.76 and 4 at 2.79 Å).", "Formation energy: −0.167 eV per atom, from hcp Mg (space group P6_3/mmc) and fcc Cu (space group Fm-3m).", "Magnetism: no moments. No lower state came from starting with parallel spins.", "Band gap (vdW-DF2): none, so it is a metal. The density of states at the Fermi level, averaged over about 0.1 eV, is 0.34 per eV per atom."]}, "run_times": {"this_calculation": ["VASP, vdW-DF2 single point, 4 runs (12 atoms): from 62 s (96 k-points, light settings) to 3.0 min (320 k-points) on 16 vCPUs (AMD EPYC), summing to 8.0 min.", "The learned potential PET-OMat, finite-difference Hessian to precondition DFT's relaxation, 2 runs (12 atoms): 9 to 11 s each on 4 vCPUs (AMD EPYC).", "VASP, vdW-DF2 relaxation, 2 runs (12 atoms): 3.4 min (96 k-points, 3 steps) and 9.9 min (320 k-points, 4 steps) on 16 vCPUs (AMD EPYC).", "VASP, vdW-DF2 single point with band energies (12 atoms, 240 k-points, bands at 96 k-points): 3.4 min on 16 vCPUs (AMD EPYC).", "Together these used 6.6 vCPU-hours."]}}